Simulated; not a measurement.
{"material": "Pm-3m ScPt(110) on I4/mcm Hf₂Si(211)", "family": "joints between two conductors", "design": {"substrate": "Hf2Si", "film": "ScPt", "fit": 1}, "method": "One abrupt interface between two stoichiometric slabs in vacuum, at 0 K, with the film strained to the substrate. Indices are on the axes of each space group's standard setting. Each crystal was relaxed beforehand in r²SCAN+rVV10 in VASP. The learned potential PET-MAD ranked its faces and endings, and with D3 chose the arrangement, and but for magnetic metals and some other magnets set the film's thinning and inner displacements and each slab's far face, which DFT holds as they are. r²SCAN+rVV10 in our DFT code (PAW, 480 eV, dipole correction) relaxed up to 6 Å on each side of the interface, and the same atoms of each slab alone, for up to three pairs of endings. The values are those of the pair with the highest work of separation less the cost of its two cuts, which is the potential's less what the bare slabs gain in DFT.", "check_against_measurements": {"summary": "The works were compared with published values for 30 pairs. The 6 pairs of solid elements, whose values rest on estimated surface energies, were 0.27 J/m² off (root mean square), but the 24 of a metal on a carbide, nitride or boride, mostly measured as liquid drops and then raised by 28% (the median by which the solid metals' calculated surface energies exceed their liquids' measured surface tensions), were 1.3 J/m² too high on average, and their differences hardly beat predicting none (1.15 against 1.26 J/m²). The work functions of 41 faces, nearly all of elements, were 0.31 eV off, and 0.11 eV too low on average. Works between other compounds, and the distance, are unchecked. About a fifth of the library was added after this comparison: most of its magnets, ordered alloys and semimetals, every crystal of over 24 atoms, and those with Pr, Nd or a noble gas.", "properties": {"work of separation": {"bar": "missed, with an error in a change of 1.18 J/m², against a bar of 0.45 and 1.44 for predicting no change", "least_change_taken_as_resolved": "1.45 J/m²"}, "contact potential": {"bar": "missed, with an error in a change of 0.41 eV, against a bar of 0.30 and 0.82 for predicting no change", "least_change_taken_as_resolved": "0.45 eV"}}}, "warnings": ["Nothing tests how far the two crystals would react in time, or whether this interface could be grown. Other faces, endings or oxygen contents can give very different values."], "substrate": {"formula": "Hf2Si", "space_group": "I4/mcm", "lattice_lengths_A": [6.538, 6.538, 5.157], "face": "(211)", "cells_in_the_ending": 1, "outer_planes_before_relaxing": "HfSi, Hf₂ at 0.6 Å, HfSi at 1.2 Å, HfSi at 2.7 Å", "on_the_relaxed_bare_face": "each element's outermost atom lies at a depth of 0.0 Å for Si and 0.4 Å for Hf", "bare_work_function_eV": 4.25}, "film": {"formula": "ScPt", "space_group": "Pm-3m", "lattice_lengths_A": [3.282, 3.282, 3.282], "face": "(110)", "cells_in_the_ending": 1, "outer_planes_before_relaxing": "ScPt, ScPt at 2.3 Å", "on_the_relaxed_bare_face": "each element's outermost atom lies at a depth of 0.0 Å for Sc and 0.3 Å for Pt", "note": "The lattice lengths are the unstrained crystal's, and the bare levels the strained film's.", "bare_work_function_eV": 3.72}, "fit": "6 cells of ScPt(110) on 2 of Hf₂Si(211), with [1-10] along [11-3], in 86.7 Å² and 120 atoms; the film is strained by −2.1% and −3.1% in the plane and +2.7% along its normal", "values": {"work_of_separation_J_per_m2": 3.13, "shortest_distance_across_A": 2.44, "contact_potential_eV": -0.52}, "standard_errors": {}, "definitions": {"work_of_separation_J_per_m2": "The energy to part the interface into two relaxed slabs, with the film still strained.", "shortest_distance_across_A": "The shortest distance between an atom of the substrate and one of the film.", "contact_potential_eV": "The film's work function less the substrate's, on the bare faces that join."}, "search": ["the learned potential PET-MAD, with D3's dispersion, relaxed 32 placings, and has a work of separation of 3.40 J/m² for this one", "Hf₂Si ends, before relaxing and in one cell of its face, in HfSi, Hf₂ at 0.6 Å, HfSi at 1.2 Å, HfSi at 2.7 Å", "ScPt ends, before relaxing and in one cell of its face, in ScPt, ScPt at 2.3 Å"], "other_endings": [], "bonding": "shortest distance across 2.44 Å (Pt–Si, the film's atom first); contacts within 1.17 times their covalent radii and 0.7 Å of both atoms' shortest: Pt–Si 5.8 per nm² at 2.44–2.78 Å, Sc–Si 5.8 per nm² at 2.68–2.99 Å, Pt–Hf 12.7 per nm² at 2.72–3.21 Å, Sc–Hf 13.8 per nm² at 2.86–3.60 Å", "structure": {"cell_A": [[3.768, 8.186, 0.0], [-10.587, 0.0, 0.0], [0.0, 0.0, 36.0]], "symbols": "Si Hf Hf Hf Hf Si Si Hf Hf Hf Hf Si Si Hf Hf Hf Hf Si Si Hf Hf Hf Hf Si Si Hf Hf Hf Hf Si Si Hf Hf Hf Hf Si Si Hf Hf Hf Hf Si Si Hf Hf Hf Hf Si Si Hf Hf Hf Hf Si Si Hf Hf Hf Hf Si Sc Pt Sc Pt Sc Pt Sc Pt Sc Pt Sc Pt Sc Pt Sc Pt Sc Pt Sc Pt Sc Pt Sc Pt Sc Pt Sc Pt Sc Pt Sc Pt Sc Pt Sc Pt Sc Pt Sc Pt Sc Pt Sc Pt Sc Pt Sc Pt Sc Pt Sc Pt Sc Pt Sc Pt Sc Pt Sc Pt", "substrate_atoms": 60, "positions_from_the_learned_potential_A": [[-3.6, 7.6, 6.54], [-4.85, 3.17, 6.91], [-2.29, 5.22, 7.17], [-6.3, 8.11, 7.26], [-2.26, 1.97, 7.61], [-4.91, 5.79, 7.72], [-0.91, 3.88, 9.11], [-3.54, 7.62, 9.34], [-4.8, 1.55, 9.64], [-3.56, 4.38, 9.78], [-6.3, 6.47, 10.09], [-2.15, 2.04, 10.38], [-3.41, 0.18, 11.64], [-0.77, 3.92, 11.88], [-3.54, 6.02, 12.2], [-0.76, 0.67, 12.35], [-3.54, 2.76, 12.67], [-6.19, 6.5, 12.91], [-2.16, 4.65, 14.19], [-3.32, 0.21, 14.44], [-0.78, 2.32, 14.74], [-4.81, 5.12, 14.9], [-2.28, 7.24, 15.25], [-3.4, 2.78, 15.47], [-4.69, 0.92, 16.82], [-2.04, 4.69, 16.99], [-4.85, 6.74, 17.3], [-2.02, 1.57, 17.54], [-4.78, 3.51, 17.71], [-2.26, 7.23, 18.02], [1.7, 7.6, 6.54], [0.45, 3.17, 6.91], [-7.59, 5.22, 7.17], [-1.01, 8.11, 7.26], [-7.55, 1.97, 7.61], [0.38, 5.79, 7.72], [-6.2, 3.88, 9.11], [1.75, 7.62, 9.34], [0.5, 1.55, 9.64], [1.74, 4.38, 9.78], [-1.01, 6.47, 10.09], [-7.44, 2.04, 10.38], [-8.7, 0.18, 11.64], [-6.06, 3.92, 11.88], [1.75, 6.02, 12.2], [-6.06, 0.67, 12.35], [-8.83, 2.76, 12.67], [-0.9, 6.5, 12.91], [-7.44, 4.64, 14.17], [-8.56, 0.18, 14.42], [-6.04, 2.28, 14.76], [0.49, 5.14, 14.88], [2.98, 7.23, 15.18], [-8.67, 2.76, 15.37], [-9.99, 0.91, 16.59], [-7.34, 4.68, 16.98], [0.42, 6.78, 17.35], [-7.35, 1.41, 17.37], [0.61, 3.52, 17.49], [3.02, 7.28, 17.89], [-8.12, 2.44, 29.46], [1.96, 5.17, 29.16], [-7.18, 4.49, 27.01], [1.01, 3.12, 27.08], [-8.12, 2.45, 24.68], [1.96, 5.18, 24.68], [-7.18, 4.46, 22.43], [1.0, 3.12, 22.5], [-8.13, 2.76, 20.0], [1.74, 5.34, 19.33], [-6.24, 6.53, 29.46], [0.07, 1.07, 29.16], [-9.06, 0.39, 27.01], [2.9, 7.22, 27.08], [-6.23, 6.54, 24.68], [0.08, 1.08, 24.68], [-9.14, 0.46, 22.09], [2.92, 7.2, 22.46], [-6.33, 6.31, 20.05], [-10.05, 1.0, 19.02], [-0.44, 3.8, 29.46], [-0.95, 6.53, 29.16], [0.51, 5.85, 27.01], [-1.89, 4.49, 27.08], [-0.43, 3.81, 24.68], [-0.94, 6.54, 24.68], [0.56, 5.82, 22.21], [-1.9, 4.55, 22.3], [-0.51, 3.54, 20.1], [-0.82, 6.38, 19.91], [1.45, 7.9, 29.46], [-2.83, 2.44, 29.16], [-1.38, 1.76, 27.01], [-3.77, 0.4, 27.08], [1.45, 7.91, 24.68], [-2.82, 2.45, 24.68], [-1.42, 1.77, 22.44], [-3.8, 0.36, 22.25], [1.69, 8.06, 20.14], [-2.94, 2.54, 20.03], [-3.34, 5.17, 29.46], [-3.85, 7.9, 29.16], [-2.39, 7.22, 27.01], [-4.79, 5.85, 27.08], [-3.33, 5.18, 24.68], [-3.84, 7.91, 24.68], [-2.4, 7.24, 22.26], [-4.78, 5.88, 22.35], [-3.33, 5.28, 19.95], [-3.88, 8.01, 19.87], [-5.22, 1.08, 29.46], [-5.73, 3.8, 29.16], [-4.28, 3.12, 27.01], [-6.67, 1.76, 27.08], [-5.22, 1.08, 24.68], [-5.73, 3.81, 24.68], [-4.26, 3.09, 22.41], [-6.67, 1.71, 22.23], [-5.12, 1.01, 19.79], [-5.63, 3.73, 20.26]], "relaxed_positions_A": [[-3.6, 7.6, 6.54], [-4.85, 3.17, 6.91], [-2.29, 5.22, 7.17], [-6.3, 8.11, 7.26], [-2.26, 1.97, 7.61], [-4.91, 5.79, 7.72], [-0.91, 3.88, 9.11], [-3.54, 7.62, 9.34], [-4.8, 1.55, 9.64], [-3.56, 4.38, 9.78], [-6.3, 6.47, 10.09], [-2.15, 2.04, 10.38], [-3.41, 0.18, 11.64], [-0.77, 3.92, 11.88], [-3.54, 6.02, 12.2], [-0.76, 0.67, 12.35], [-3.54, 2.76, 12.67], [-6.19, 6.5, 12.91], [-2.16, 4.66, 14.19], [-3.31, 0.21, 14.44], [-0.78, 2.32, 14.74], [-4.81, 5.12, 14.89], [-2.27, 7.23, 15.24], [-3.41, 2.78, 15.47], [-4.69, 0.91, 16.82], [-2.07, 4.67, 16.98], [-4.87, 6.77, 17.31], [-2.01, 1.59, 17.57], [-4.81, 3.52, 17.69], [-2.28, 7.21, 18.01], [1.7, 7.6, 6.54], [0.45, 3.17, 6.91], [-7.59, 5.22, 7.17], [-1.01, 8.11, 7.26], [-7.55, 1.97, 7.61], [0.38, 5.79, 7.72], [-6.2, 3.88, 9.11], [1.75, 7.62, 9.34], [0.5, 1.55, 9.64], [1.74, 4.38, 9.78], [-1.01, 6.47, 10.09], [-7.44, 2.04, 10.38], [-8.7, 0.18, 11.64], [-6.06, 3.92, 11.88], [1.75, 6.02, 12.2], [-6.06, 0.67, 12.35], [-8.83, 2.76, 12.67], [-0.9, 6.5, 12.91], [-7.45, 4.63, 14.18], [-8.57, 0.17, 14.42], [-6.04, 2.29, 14.76], [0.49, 5.15, 14.89], [2.99, 7.21, 15.18], [-8.68, 2.78, 15.36], [-10.02, 0.89, 16.61], [-7.37, 4.65, 17.01], [0.4, 6.75, 17.39], [-7.37, 1.41, 17.36], [0.59, 3.48, 17.52], [3.01, 7.28, 17.9], [-8.12, 2.44, 29.54], [1.96, 5.17, 29.24], [-7.17, 4.49, 27.09], [1.02, 3.13, 27.16], [-8.11, 2.45, 24.76], [1.97, 5.18, 24.76], [-7.16, 4.47, 22.47], [1.02, 3.15, 22.58], [-8.08, 2.76, 19.99], [1.65, 5.34, 19.35], [-6.23, 6.54, 29.54], [0.08, 1.08, 29.24], [-9.06, 0.4, 27.09], [2.9, 7.22, 27.16], [-6.23, 6.55, 24.76], [0.08, 1.09, 24.76], [-9.12, 0.48, 22.11], [2.94, 7.22, 22.54], [-6.36, 6.35, 20.09], [-9.99, 0.97, 19.05], [-0.43, 3.81, 29.54], [-0.94, 6.53, 29.24], [0.51, 5.85, 27.09], [-1.88, 4.49, 27.16], [-0.42, 3.82, 24.76], [-0.93, 6.55, 24.76], [0.57, 5.86, 22.29], [-1.9, 4.58, 22.33], [-0.46, 3.61, 20.18], [-0.89, 6.49, 20.01], [1.45, 7.9, 29.54], [-2.82, 2.44, 29.24], [-1.37, 1.76, 27.09], [-3.77, 0.4, 27.16], [1.46, 7.91, 24.76], [-2.82, 2.45, 24.76], [-1.4, 1.79, 22.48], [-3.79, 0.4, 22.25], [1.71, 8.07, 20.18], [-2.86, 2.57, 20.06], [-3.33, 5.17, 29.54], [-3.84, 7.9, 29.24], [-2.39, 7.22, 27.09], [-4.78, 5.86, 27.16], [-3.33, 5.18, 24.76], [-3.83, 7.91, 24.76], [-2.4, 7.28, 22.34], [-4.77, 5.92, 22.42], [-3.34, 5.29, 19.98], [-3.8, 8.03, 19.9], [-5.21, 1.08, 29.54], [-5.72, 3.81, 29.24], [-4.27, 3.13, 27.09], [-6.67, 1.76, 27.16], [-5.21, 1.09, 24.76], [-5.72, 3.82, 24.76], [-4.25, 3.12, 22.45], [-6.65, 1.74, 22.25], [-5.07, 1.06, 19.79], [-5.6, 3.79, 20.28]], "largest_force_eV_per_A": 0.02}, "run_times": ["structure search with the learned potential PET-MAD and D3 (120 atoms): 267 s on 16 vCPUs (AMD EPYC).", "r²SCAN+rVV10 relaxation of a slab in our DFT code, 3 runs (60 to 120 atoms): 26 to 290 s each on 16 vCPUs (AMD EPYC, Intel Xeon).", "r²SCAN+rVV10 single point of a slab in our DFT code, 3 runs (60 to 120 atoms): 29 to 289 s each on 16 vCPUs (AMD EPYC)."]}